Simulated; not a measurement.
{"formula": "BaCuPuS3", "space_group": "Cmcm", "property": "magnetic ground state among collinear orders", "method": {"name": "r²SCAN", "program": "dft", "known_error": "On compounds of Ce, Yb and the actinides in our tests, it told rightly whether a magnet has a net moment or is an antiferromagnet in 29 of 41, and gave moments to 30 of 43 that have no magnetic order."}, "notes": ["The moments are spins alone, and a site's is that within a sphere whose radius is about 0.4 of its atom's shortest bond.", "A label such as S1 counts that element's sites, in the structure's order.", "The values with spin–orbit coupling rest on a further run, with no atom moved and the spins started along c. All the others leave it out. A small change in an actinide's spin doesn't show that the coupling matters little.", "A partly filled 5f shell has several states in r²SCAN, and a calculation can end in one that is up to 0.1 eV per atom above the lowest, with another gap and another ranking of the magnetic orders.", "The moments on plutonium are the spins alone, without the orbital moment, which opposes the spin and is usually as large or larger. The real moments on plutonium, and their order, may be quite different, or they may vanish. With five 5f electrons plutonium's real moment is about 1 μB at most, and with six it is zero, so a larger spin here doesn't mean a larger real moment.", "r²SCAN puts the filled 5f levels of plutonium too high and the empty ones too low, so the real gap may be much wider than r²SCAN's.", "With spin–orbit coupling a gap in r²SCAN is usually too narrow, so it needn't be nearer the real one than the gap without."], "caution": "Some of these results are doubtful; see the notes after them.", "values": {"magnetic_order": "ferromagnetic", "kind_of_order_is_decided_in_this_method": false, "net_moment_μB_per_formula_unit": 5.0, "magnetisation_T": 0.4, "site_moments_μB": {"Pu": 4.72, "S1": -0.03, "S2": -0.04}, "with_spin_orbit": {"sizes_of_spin_moments_μB": {"Pu": 4.54}, "net_spin_moment_μB_per_formula_unit": 4.86}, "without_it_on_the_same_k_points": {"sizes_of_spin_moments_μB": {"Pu": 4.72}, "net_spin_moment_μB_per_formula_unit": 5.0}, "list_of_orders": [{"order": "spins opposed in none of the Pu–Pu pairs at 4.07 Å, none at 5.23 Å and all at 7.06 Å", "energy_meV_per_magnetic_atom": -0.1}, {"order": "parallel spins", "energy_meV_per_magnetic_atom": 0}, {"order": "spins opposed in none of the Pu–Pu pairs at 4.07 Å, half at 5.23 Å and none at 7.06 Å", "energy_meV_per_magnetic_atom": 5.8}, {"order": "spins opposed in none of the Pu–Pu pairs at 4.07 Å, half at 5.23 Å and all at 7.06 Å", "energy_meV_per_magnetic_atom": 5.9}, {"order": "spins opposed in all of the Pu–Pu pairs at 4.07 Å, all at 5.23 Å and half at 7.06 Å", "energy_meV_per_magnetic_atom": 23}]}, "structure": {"cell": {"a": 4.07, "b": 13.524, "c": 10.469}, "sites": [["Ba", "4c", 0, 0.2556, 0.25], ["Cu", "4c", 0, 0.5323, 0.25], ["Pu", "4a", 0, 0, 0], ["S", "4c", 0, 0.9335, 0.25], ["S", "8f", 0, 0.3679, 0.5696]], "relaxed_in": "r²SCAN", "starting_structure": "a calculated one from the Alexandria database"}, "ground_state": {"method": "r²SCAN", "program": "dft", "energy_above_hull_meV_per_atom": 0}, "notes_on_the_results": {"notes": ["By their coarse meshes of k-points, the list's energies can be several meV off.", "The magnetic order is undecided, since the lowest states are too close to rank with confidence. One of them has opposed spins and no net moment, and the values are for another. The pairs that S bridges at over 140° are Pu–S–Pu at 5.23 Å (142°).", "This is the lowest state found from ten collinear starts. The list's distances and energies, per Pu, are from rougher runs with fewer k-points, on the structure relaxed from parallel spins. With the full k-points, and relaxed only where that promised a gain, the best other state lies 0.1 meV per Pu higher. The gap depends on the order: in r²SCAN and on the same k-points, another state, with opposed spins and no net moment, has a gap that is 0.06 eV wider. The list leaves out further states, from +6.4 up."]}}